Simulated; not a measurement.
{"formula": "K2PrBiS4", "space_group": "P2/m", "property": "refractive index and optical absorption", "method": {"name": "r²SCAN+rVV10 by independent particles, moved to HSE06's gap, without excitons, local fields, phonons or spin–orbit coupling", "program": "Our DFT code (and our DFT code for the ground state's spin–orbit coupling)", "known_error": "We have no test with 4f electrons held in the core, and in our tests on 54 other crystals with direct gaps over 1.2 eV, it missed the refractive index measured below the gap by 3% on average."}, "notes": ["If p, d or f levels of Bi form a band edge, spin–orbit coupling mixes them, which can shrink the spread between polarisations. The 4f electrons of Pr are held in the core, so every transition from or to them is missing, and the real crystal can absorb light below these onsets.", "The onsets share the error of HSE06's gap. In our tests on 56 compounds of Tl, Pb or Bi, HSE06 without spin–orbit coupling missed the measured gap by 0.5 eV on average, and was usually too wide.", "Coordinates of k are in the reciprocal axes of the conventional cell.", "The remaining notes are on the crystal's structure and ground state.", "Pr is calculated as trivalent, with its 4f electrons held in the core, so their moment and levels are left out. Its PAW file is pslibrary's, regenerated with an added f projector that was set by agreement with VASP.", "Without spin–orbit coupling, the gap in r²SCAN+rVV10 of a compound of Pb, Bi or Po can be far wider than the real one, as it is in PbTe and Bi₂Te₃.", "With spin–orbit coupling a gap in r²SCAN+rVV10 is usually too narrow, so it needn't be nearer the real one than the gap without."], "structure": {"cell": {"a": 7.212, "b": 4.158, "c": 7.683, "beta": 108.17}, "sites": [["K", "1a", 0, 0, 0], ["K", "1e", 0.5, 0.5, 0], ["Pr", "1f", 0, 0.5, 0.5], ["Bi", "1g", 0.5, 0, 0.5], ["S", "2m", 0.2403, 0, 0.7131], ["S", "2n", 0.2645, 0.5, 0.2868]], "relaxed_in": "r²SCAN+rVV10", "starting_structure": "a calculated one from the Alexandria database"}, "values": {"refractive_index_at_long_wavelengths": 2.44, "electronic_permittivity": 5.98, "refractive_index_at_589_nm": 2.63, "refractive_index_at_589_nm_by_polarisation": {"nearly perpendicular to the ab plane": 2.46, "at 3° from a": 2.7, "along b": 2.74}, "birefringence_at_long_wavelengths": 0.2, "birefringence_at_589_nm": 0.278, "abbe_number": 9.8, "onset_of_direct_absorption_at_1_per_μm_eV": 3.07, "onset_above_band_gap_eV": 0.26, "onset_of_direct_absorption_at_10_per_μm_eV": 3.64, "direct_absorption_at_589_nm_per_μm": 0, "efficiency_of_an_ideal_solar_cell_0.5_μm_thick_by_direct_absorption_percent": 3.9}, "ground_state": {"method": "r²SCAN+rVV10", "program": "Our DFT code, and our DFT code for spin–orbit coupling", "energy_above_hull_meV_per_atom": 0, "magnetic_order_without_4f_moments": "none"}, "notes_on_the_results": {"notes": ["Every transition is moved up by 0.39 eV, which makes the least direct gap 2.92 eV, as in HSE06. The band gap in HSE06 is 2.81 eV, and without phonons nothing is absorbed between the two.", "The transition across r²SCAN+rVV10's least direct gap, at the zone-boundary point k = (0.5, 0, 0), is allowed: its Kane energy 2|p|²/m is 1.20 eV, as a mean over polarisations.", "Some polarisation reaches 1 per μm at 2.94 eV, and at 3.43 eV all of them do, a spread of 0.50 eV. The first polarisation lies perpendicular to the bc plane and the last at 22° from c, 70° apart.", "Up to 10 eV, the mean ε₂, smoothed by 0.1 eV, has peaks of 11 at 4.1 eV, 12 at 5.1 eV and 6.3 at 6.9 eV.", "The mean indices, the absorption, its onsets and the efficiency are from n and k averaged over the three principal polarisations, whose permittivities are the eigenvalues of the complex tensor. The electronic permittivity is the mean of those eigenvalues in the static limit, and so needn't be the mean index squared.", "Sunlight (AM1.5G) offers 3.1 mA/cm² above the band gap of 2.81 eV, of which a film 500 nm thick on a mirror, with no reflection at its front, absorbs 1.7 by direct transitions. With only the radiative loss of a perfect absorber with that gap, a film's efficiency would be 3.9%.", "Spin–orbit coupling, which is left out, narrows the least direct gap by an estimated 0.51 eV, and may move the onsets by as much. The Abbe number would be lower, with the edge so near to blue light. A solar cell's efficiency could be far from this one. That estimate is from r²SCAN's gaps with and without the coupling, in our DFT code.", "The remaining notes are on the crystal's structure and ground state.", "The earlier builds can't add it with PAW files that hold 4f electrons in the core. The two runs' gaps are 1.97 eV with the coupling and 2.46 eV without it, and the gap that is given adds that change to the ground state's own."]}, "run_times": {"this_property": ["Our DFT code, HSE06 single point with band energies (8 atoms, 48 k-points, bands at 6 k-points): 1.7 min on 16 vCPUs (Intel Xeon).", "Our DFT code, r²SCAN+rVV10 single point with independent-particle optics (8 atoms, 80 k-points, 79 bands, k·p interpolation between the k-points): 47 s on 4 vCPUs (Intel Xeon).", "Our DFT code, r²SCAN+rVV10 single point with independent-particle optics (8 atoms, 80 k-points, 1 k-point for the optics, 23 empty bands): 25 s on 4 vCPUs (Intel Xeon).", "Together these used 33 vCPU-minutes."]}}